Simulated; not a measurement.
{"formula": "C15H12ClFN2O5", "space_group": "P-1", "property": "effective masses", "method": {"name": "r²SCAN+rVV10 without spin–orbit coupling or phonons, as the bare bands' conductivity masses, averaged over each edge's carriers at 300 K", "program": "The DFT code and BoltzTraP2 26.3.1"}, "notes": ["A carrier's mass is the harmonic mean over directions.", "The distance to the next band is the least at one k-point, among the states within 0.1 eV of the edge.", "A density-of-states mass gives the effective density of states at 300 K, and can lie under the conductivity mass where a band isn't parabolic.", "Values are capped at 50 mₑ. A heavier mass is only rough, and the interpolation's noise can make it far too light.", "Coordinates of k are in the reciprocal axes of the conventional cell.", "The remaining notes are on the crystal's structure and ground state.", "In a crystal of molecules, the gap in r²SCAN+rVV10 was typically 35 to 45% narrower than by G₀W₀ in our tests."], "caution": "Some of these results are doubtful; see the notes after them.", "values": {"electron_mass_mₑ": 23, "electron_masses_by_direction_mₑ": {"at 11° from b": 12, "at 17° from the normal to the bc plane": 33, "at 5° from the normal to the ab plane": "over 50"}, "electron_density_of_states_mass_mₑ": 9.6, "effective_density_of_conduction_states_at_300_K_per_cm3": 7.4e+20, "conduction_bottom_at": "zone-boundary point k = (0, 0.5, 0.5)", "distance_to_the_next_conduction_band_eV": 0.08, "hole_mass_mₑ": 31, "hole_masses_by_direction_mₑ": {"at 15° from a": 16, "at 12° from c": 39, "at 11° from the normal to the ac plane": "over 50"}, "hole_density_of_states_mass_mₑ": 11, "effective_density_of_valence_states_at_300_K_per_cm3": 9.2e+20, "valence_top_at": "zone-boundary point k = (0.5, 0, 0)", "distance_to_the_next_valence_band_eV": 0.01}, "structure": {"cell": {"a": 7.9, "b": 8.639, "c": 10.501, "alpha": 87.68, "beta": 81.9, "gamma": 79.07}, "sites": [["C", "2i", 0.0087, 0.2479, 0.3536], ["C", "2i", 0.1014, 0.079, 0.3535], ["C", "2i", 0.2142, 0.5823, 0.518], ["C", "2i", 0.2332, 0.5359, 0.0083], ["C", "2i", 0.2222, 0.1255, 0.7543], ["C", "2i", 0.2715, 0.68, 0.96], ["C", "2i", 0.3006, 0.3999, 0.9371], ["C", "2i", 0.3523, 0.5746, 0.4064], ["C", "2i", 0.3753, 0.6883, 0.845], ["C", "2i", 0.3531, 0.0653, 0.6411], ["C", "2i", 0.4083, 0.7107, 0.3636], ["C", "2i", 0.406, 0.4054, 0.8174], ["C", "2i", 0.4113, 0.1267, 0.7556], ["C", "2i", 0.4449, 0.553, 0.7739], ["C", "2i", 0.4342, 0.4282, 0.3446], ["H", "2i", 0.0142, -0.0028, 0.3452], ["H", "2i", 0.0482, 0.7191, 0.7349], ["H", "2i", 0.0964, 0.3273, 0.3669], ["H", "2i", 0.1599, 0.051, 0.4416], ["H", "2i", 0.1387, 0.2375, 0.7398], ["H", "2i", 0.2046, 0.0627, 0.2716], ["H", "2i", 0.1644, 0.0442, 0.8203], ["H", "2i", 0.3591, 0.8192, 0.415], ["H", "2i", 0.4098, 0.7986, 0.8089], ["H", "2i", 0.3521, 0.1409, 0.5561], ["H", "2i", 0.3914, 0.9397, 0.6253], ["H", "2i", 0.4821, 0.0442, 0.8186], ["O", "2i", 0.1308, 0.7315, 0.5395], ["O", "2i", 0.1207, 0.2331, 0.0314], ["O", "2i", 0.1785, 0.4702, 0.5829], ["O", "2i", 0.3998, 0.1569, 0.0233], ["O", "2i", 0.4082, 0.2958, 0.3801], ["N", "2i", 0.2704, 0.2507, 0.0005], ["N", "2i", 0.472, 0.2762, 0.7393], ["Cl", "2i", 0.1165, 0.5316, 0.1575], ["F", "2i", 0.2114, 0.8087, 0.0301]], "relaxed_in": "r²SCAN+rVV10", "starting_structure": "a measured one from the Crystallography Open Database"}, "ground_state": {"method": "r²SCAN+rVV10", "program": "dft", "energy_above_hull_meV_per_atom": 399, "magnetic_order": "none"}, "notes_on_the_results": {"notes": ["Electrons, whose edge lies at the zone-boundary point k = (0, 0.5, 0.5): 11.6 mₑ at 11° from b, 32.8 at 17° from the normal to the bc plane and 81 at 5° from the normal to the ab plane, with a harmonic mean of 23.2. Their density-of-states mass, with all bands and valleys, is 9.56 mₑ. At the edge's own wavevector, the next band lies 0.25 eV higher. Among the states within 0.1 eV of the edge, that vertical distance falls to about 0.08 eV.", "Holes, whose edge lies at the zone-boundary point k = (0.5, 0, 0): 16.2 mₑ at 15° from a, 39.3 at 12° from c and 110 at 11° from the normal to the ac plane, with a harmonic mean of 31.1. Their density-of-states mass, with all bands and valleys, is 11.1 mₑ. At the edge's own wavevector, the next band lies 0.09 eV lower. Among the states within 0.1 eV of the edge, that vertical distance falls to about 0.01 eV.", "HSE06 puts the valence top at zone-boundary point k = (0, 0.5, 0.5), so the holes' masses may differ from these.", "The remaining notes are on the crystal's structure and ground state.", "Its volume ends 9% smaller than in the measured structure from which it began. The calculation leaves out thermal and zero-point expansion."], "on_the_method": {"known_error": "We have no test on crystals of molecules or on bands as narrow as its electrons' and holes', whose masses depend strongly on the functional, and whose real carriers often hop as small polarons."}}, "run_times": {"this_property": ["r²SCAN+rVV10 single point with band energies, 4 runs (72 atoms, 18 k-points): from 40 s (bands at 320 k-points) to 2.7 min (bands at 130 k-points) on 16 vCPUs, summing to 6.5 min.", "BoltzTraP2, band interpolation and Boltzmann transport (72 atoms, 6 bands, 132 irreducible k-points): 2 s on 4 vCPUs (Intel Xeon).", "Together these used 1.7 vCPU-hours."]}}